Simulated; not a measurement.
{"formula": "Fe2Rh6Pt", "space_group": "C2/m", "property": "relaxed structure and formation energy", "method": {"name": "r²SCAN", "program": "dft", "known_error": "On magnetic metals in our tests, it missed measured formation enthalpies by 0.08 eV per atom and volumes by 2% on average. Its competing phases and elements may have used any of our builds. Put on one zero, their energies agreed within 0.13 meV per atom in nine of ten, but about one magnetic run in fifty ended in another state."}, "notes": ["A learned potential took the relaxation's first steps, and DFT finished it. No distortion of lower symmetry was looked for, except any that an order of spins or orbitals brings, so the crystal may be unstable against one.", "The values with spin–orbit coupling rest on a further run, with no atom moved and the spins started along c. All the others leave it out.", "The hull is built from a list of measured and predicted phases of these elements, in the same method. Most of those were relaxed by a learned potential and then loosely by DFT, which in a few left the potential's cell as it was.", "In our tests the cohesive energies of 22 transition metals missed by 0.4 eV per atom on average, and a compound carries its elements' errors in proportion.", "The states at the Fermi level are averaged over about 0.1 eV.", "A label such as Rh1 counts that element's sites, in the structure's order.", "The formation energy is relative to ferromagnetic bcc Fe, fcc Rh and fcc Pt.", "Our list of phases has no other structure of this formula, so none was compared.", "r²SCAN puts the magnetic metals Cr, Fe and Co too low in energy beside many of their compounds, so one that has been made can seem unstable, most of all where that element is among its competing phases. In our tests, the formation energies of CoSb, Co₂P, Zr₂Co, HfCo₂, FeGe, FeSi and Cr₃Si lay about 0.1 to 0.2 eV per atom above measured ones, but those of Pt's alloys with Cr or Fe (CrPt₃, FePt, FePt₃ and Fe₃Pt) lay about as far below.", "r²SCAN can give a metal moments that are too large, or that the real one lacks, and can choose the wrong order."], "values": {"formation_energy_eV_per_atom": -0.104, "energy_above_hull_meV_per_atom": 45, "cohesive_energy_eV_per_atom": 5.4, "band_gap_eV": 0.0, "states_at_fermi_level_per_eV_per_atom": 0.93, "unenhanced_sommerfeld_coefficient_mJ_per_K2_per_mol_of_atoms": 2.19, "density_g_per_cm3": 12.49, "volume_Å3_per_atom": 13.66, "magnetic_order": "antiferromagnetic", "kind_of_order_is_decided_in_this_method": true, "net_moment_μB_per_formula_unit": 0.0, "formation_energy_with_spin_orbit_eV_per_atom": -0.104, "band_gap_with_spin_orbit_eV": 0.0, "states_at_fermi_level_with_spin_orbit_per_eV_per_atom": 0.92, "dimensions_of_bonding": 3, "is_polar": false, "nearest_neighbours_Å": {"Fe–Rh": 2.65, "Rh–Rh": 2.66, "Rh–Pt": 2.68}, "neighbours": {"Fe": "10 Rh at 2.65 to 2.72 Å and 2 Pt at 2.70 Å [cuboctahedron]", "Rh1": "3 Fe at 2.67 Å, 8 Rh (3 at 2.67 and 5 at 2.69 Å) and 1 Pt at 2.68 Å [cuboctahedron]", "Rh2": "3 Fe (1 at 2.65 and 2 at 2.69 Å) and 9 Rh (2 at 2.66, 2 at 2.67 and 5 at 2.69 Å) [cuboctahedron]", "Rh3": "5 Rh (3 at 2.67 and 2 at 2.72 Å), 4 Fe (2 at 2.67, 1 at 2.68 and 1 at 2.72 Å) and 3 Pt (1 at 2.68 and 2 at 2.69 Å) [cuboctahedron]", "Pt": "8 Rh (4 at 2.68 and 4 at 2.69 Å) and 4 Fe at 2.70 Å [cuboctahedron]"}, "shortest_distances_of_other_pairs_Å": {"Fe–Fe": 3.8, "Pt–Pt": 3.8}, "lowest_mixture_of_other_formulas": [{"formula": "FeRh7", "space_group": "Fm-3m", "share_of_atoms": 0.444, "formation_energy_eV_per_atom": -0.065, "structure_is_from": "Alexandria"}, {"formula": "FeRh2Pt", "space_group": "P4/mmm", "share_of_atoms": 0.444, "formation_energy_eV_per_atom": -0.21, "structure_is_from": "OQMD"}, {"formula": "FeRh", "space_group": "Pm-3m", "share_of_atoms": 0.111, "formation_energy_eV_per_atom": -0.235, "structure_is_from": "the Materials Project"}], "energy_above_that_mixture_meV_per_atom": 45}, "structure": {"cell": {"a": 8.44, "b": 3.805, "c": 8.046, "beta": 107.94}, "sites": [["Fe", "4i", 0.3324, 0, 0.7758], ["Rh", "4i", -0.0001, 0, 0.667], ["Rh", "4i", 0.3326, 0, 0.446], ["Rh", "4i", 0.3342, 0, 0.1146], ["Pt", "2a", 0, 0, 0]], "relaxed_in": "r²SCAN", "before_relaxation": {"source": "a calculated one from the Alexandria database", "space_group": "C2/m", "cell": {"a": 8.507, "b": 3.838, "c": 8.108, "beta": 108.05}, "sites": [["Fe", "4i", 0.3317, 0, 0.7768], ["Rh", "4i", 0.0003, 0, 0.6667], ["Rh", "4i", 0.3321, 0, 0.4462], ["Rh", "4i", 0.335, 0, 0.1139], ["Pt", "2a", 0, 0, 0]]}}, "run_times": {"relaxation_and_ground_state": ["The learned potential PET-OMat, first guess at the structure, which DFT may not use (9 atoms): 8 s on 4 vCPUs (AMD EPYC).", "r²SCAN single point, 2 runs (9 atoms): 11 s (72 k-points, spin-polarised) and 17 s (384 k-points, light settings) on 4 vCPUs (AMD EPYC).", "r²SCAN single point, 15 runs (spin-polarised): from 11 s (9 atoms, 384 k-points, light settings) to 34 s (18 atoms, 192 k-points, light settings) on 16 vCPUs (AMD EPYC), summing to 5.6 min.", "r²SCAN relaxation, 2 runs (9 atoms, spin-polarised): 26 s (320 k-points, 6 steps) and 27 s (300 k-points, 5 steps) on 16 vCPUs (AMD EPYC).", "r²SCAN single point with band energies (9 atoms, 768 k-points, bands at 546 k-points, spin-polarised): 71 s on 16 vCPUs (AMD EPYC).", "r²SCAN single point with density of states (9 atoms, 192 k-points, 1,536-point k-mesh for the density of states, spin-polarised): 33 s on 16 vCPUs (AMD EPYC).", "r²SCAN+SOC single point with density of states (9 atoms, 192 k-points, 1,536-point k-mesh for the density of states): 2.5 min on 16 vCPUs (AMD EPYC).", "Together these used 2.9 vCPU-hours."]}}